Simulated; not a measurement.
{"formula": "Ba4Mn3O7(BO3)", "space_group": "Amm2", "property": "refractive index and optical absorption", "method": {"name": "r²SCAN+U by independent particles, moved to HSE06's gap, without excitons, local fields, phonons or spin–orbit coupling", "program": "dft", "known_error": "We have no test on magnets, and in our tests on 54 other crystals with direct gaps over 1.2 eV, it missed the refractive index measured below the gap by 3% on average."}, "notes": ["The onsets share the error of HSE06's gap. In our tests on 44 magnetic insulators of 3d metals, HSE06 missed the measured gap, mostly an edge of absorption, by 0.7 eV on average, and was usually too wide.", "The remaining notes are on the crystal's structure and ground state.", "In our tests on oxides, the gap in r²SCAN with a U missed measured ones by 0.5 eV on average, and was about as often too wide as too narrow.", "r²SCAN+U can choose the wrong magnetic order, or give one to a crystal that really has none."], "caution": "Some of these results are doubtful; see the notes after them.", "values": {"refractive_index_at_long_wavelengths": 2.07, "electronic_permittivity": 4.27, "refractive_index_at_589_nm": 2.16, "refractive_index_at_589_nm_by_polarisation": {"along a": 2.19, "along b": 2.13, "along c": 2.15}, "birefringence_at_long_wavelengths": 0.053, "birefringence_at_589_nm": 0.055, "abbe_number": null, "onset_of_direct_absorption_at_1_per_μm_eV": 2.89, "onset_above_band_gap_eV": 0.42, "onset_of_direct_absorption_at_10_per_μm_eV": 3.6, "direct_absorption_at_589_nm_per_μm": 0, "efficiency_of_an_ideal_solar_cell_0.5_μm_thick_by_direct_absorption_percent": 7.5}, "structure": {"cell": {"a": 3.853, "b": 16.743, "c": 7.832}, "sites": [["Ba", "4d", 0, 0.1256, -0.001], ["Ba", "4d", 0, 0.1287, 0.5], ["Mn", "2b", 0.5, 0, 0.7552], ["Mn", "4e", 0.5, 0.2412, 0.7494], ["B", "2b", 0.5, 0, 0.2031], ["O", "2a", 0, 0, 0.7255], ["O", "2b", 0.5, 0, 0.025], ["O", "4d", 0, 0.2474, 0.249], ["O", "4e", 0.5, 0.0729, 0.2837], ["O", "4e", 0.5, 0.1158, 0.7454], ["O", "4e", 0.5, 0.2476, 0.9998]], "relaxed_in": "r²SCAN+U (U = 1.7 eV on Mn)", "starting_structure": "a guess, made by putting other elements into another crystal's structure, and relaxing or resizing it with learned potentials"}, "ground_state": {"method": "r²SCAN+U", "program": "dft", "energy_above_hull_meV_per_atom": 9, "magnetic_order": "antiferromagnetic"}, "notes_on_the_results": {"notes": ["Every transition is moved up by 1.33 eV, which makes the least direct gap 2.54 eV, as in HSE06. The band gap in HSE06 is 2.47 eV, and without phonons nothing is absorbed between the two.", "The transition across r²SCAN+U's least direct gap is forbidden or nearly so: its Kane energy 2|p|²/m is under 0.01 eV. The first transition at that point whose mean Kane energy is 1 eV or more lies 1.17 eV higher.", "Direct absorption that is under 1 per μm, but can still matter in a thick piece, begins at the least direct gap of 2.54 eV.", "Some polarisation reaches 1 per μm at 2.62 eV, and at 3.58 eV all of them do, a spread of 0.95 eV. By axis, it is first reached at 2.94 eV along a, 3.58 eV along b and 2.62 eV along c.", "Up to 10 eV, the mean ε₂, smoothed by 0.1 eV, has peaks of 3.0 at 3.8 eV and 4.9 at 6.3 eV.", "The mean index rises by 0.1031 from 656 to 486 nm, for an Abbe number of 11.2, which doesn't count, since the crystal absorbs at or near those wavelengths.", "Sunlight (AM1.5G) offers 6.5 mA/cm² above the band gap of 2.47 eV, of which a film 500 nm thick on a mirror, with no reflection at its front, absorbs 3.8 by direct transitions. With only the radiative loss of a perfect absorber with that gap, a film's efficiency would be 7.5%. That is as uncertain as the absorption near the edge.", "The shift exceeds the gap that it corrects, so the strength of the absorption near the edge is uncertain. Where that absorption is strong, the index is uncertain too, even at long wavelengths. In a magnet one shift for all transitions is crude, and those within an ion's own shell, which colour many such crystals, are missing."]}, "run_times": {"this_property": ["HSE06 single point with band energies (36 atoms, 16 k-points, bands at 5 k-points, spin-polarised): 2.9 min on 16 vCPUs (AMD EPYC).", "r²SCAN+U single point with independent-particle optics (36 atoms, 200 k-points, 100-point k-mesh for the optics, 326 bands, k·p interpolation between the k-points, spin-polarised): 5.4 min on 16 vCPUs (AMD EPYC).", "r²SCAN+U single point with independent-particle optics (36 atoms, 200 k-points, 1 k-point for the optics, 116 empty bands, spin-polarised): 4.6 min on 16 vCPUs (AMD EPYC).", "Together these used 3.4 vCPU-hours."]}}